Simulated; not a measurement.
{"film": "amorphous In–Ga–Zn oxide (In:Ga:Zn = 1:2:1)", "defect": "an oxygen vacancy", "method": "Plane-wave PAW DFT in VASP 6.6.1, with the potentials In_d, Ga_d_GW, Zn, O and H, at 450 eV, in a periodic amorphous cell of about 72 metal atoms, made self-consistent at the one k-point (¼, ¼, ¼). Each run begins with a rough one in PBEsol, which in a charged cell gives a BRMIX warning, as it starts from neutral atoms. Every run is a single point at a structure that r²SCAN relaxed in our DFT code, in a cell that a learned potential had quenched. A defect's structure is a minimum from a search about one site. It needn't be the lowest there, nor its charge the stable one. The cell has one defect for about 100 O, and a uniform background cancels any charge. Its O are matched to the perfect film's by the least movement, which also names any vacant site, and a distance from the defect is from the nearest of that site and its H. r²SCAN and LAK are meta-GGAs, and HSE06 is a screened hybrid. A hyperfine coupling, as ESR or ENDOR sees it, is between the cell's one unpaired electron and a nucleus, with the atoms at rest, scalar relativity and no spin–orbit coupling. It has an isotropic (Fermi contact) part and a dipolar one, and its principal values include both. The core's polarisation is included for O, and left out for the metals. The nuclear g-factors are 5.586 for ¹H, −0.758 for ¹⁷O, 1.231 for ¹¹⁵In, 1.344 for ⁶⁹Ga and 0.350 for ⁶⁷Zn, from PySCF's table. An atom's spin is that within its own sphere, so the atoms' spins add up to less than one, and H's small sphere holds only about 37% of a neutral H atom's. The spread is the share of the atoms over which the spin lies, by the participation ratio of their spins' sizes. The pattern's standard deviation is that in field of all the ESR lines together, resolved splittings included, from the couplings of all the cell's In, Ga and H, taken as those isotopes, over all directions, at a g of 2 and in a much greater field. It isn't one line's width, and where one nucleus gives most of it, ESR may see separate lines. In, Ga and Zn count as bonded to O within 2.65, 2.35 and 2.5 Å, and to H within 2.45, 2.2 and 2.25, and H to O within 1.3.", "film's_making": "The film is modelled by 8 cubic, periodic and stoichiometric cells of 171 atoms, with no surface and no hydrogen of their own. A learned potential cooled each from a melt, at 10 K/ps from 1,900 to 700 K, at no pressure. r²SCAN relaxed the cells to zero pressure, though a cube keeps a shear stress of about 1 GPa, and aged them: it put a vacancy (neutral, and +2) or a proton at each O, or a hydride beside each metal atom, relaxed, undid that and relaxed again, and kept any form that was over 0.04 eV lower with no O–O or metal–metal bond. A wider search can still find lower ones. A sputtered or ALD film isn't made so, and its structure may differ.", "known_errors": "Such a form is almost never the stable one, and many sites have none. Of about 2,100, 99% lay over the mean of the two neighbouring charges in HSE06, and a neutral H atom by 1.7 to 3.2 eV. In eight small radicals in r²SCAN, each element's largest principal values were on average within 3% of those of PySCF with all electrons. In another, whose spin lies in a p orbital of O, r²SCAN's isotropic part there was 50% too large, and HSE06's 4%. At a Zn with spin in its d shell, the core's term that is left out can exceed the isotropic coupling. In six defects' cells in r²SCAN, four k-points moved the largest isotropic coupling by at most 3%, though in three the gap closed, so a larger cell, which wasn't tried, might not hold the electron so. LAK's and HSE06's values are at r²SCAN's structure, and would differ at their own. No second code has repeated a film.", "lab_check": "Against the largest principal values at ten nuclei, of interstitial Zn in ZnSe, H in CaF₂, muonium in MgO and the radicals ZnH, GaO and InO, HSE06's median miss was 5%, with eight within 30%, which passes our bars of 15% and three quarters. r²SCAN's was 5%, and LAK's 6%. But the only Ga and In among them, in GaO and InO, were 46 and 68% too small in HSE06, 30 and 44% in r²SCAN, and 10 and 12% in LAK. We found no measured coupling of a vacancy, or in a film.", "series": "Hyperfine couplings: oxygen vacancies in amorphous In–Ga–Zn oxide (In:Ga:Zn = 1:2:1)", "cell": {"name": "cell 5, site 161", "atoms_with_no_defect": "In18 Ga36 Zn18 O99", "side_Å": 13.03, "film's_density_g/cm³": 5.66}, "charge": "+1", "metals_about_the_vacant_site_in_the_perfect_film": "InGaZn", "atoms_within_4_Å_of_the_defect_or_described_below,_by_their_numbers_in_this_cell,_xyz_in_Å": "the vacant site: 0.00 0.00 0.00; In 16: 1.27 0.42 -1.34; Zn 65: 1.15 -0.45 1.58; Ga 31: -2.21 1.31 0.14; O 88: -0.46 -0.76 2.44; O 153: -2.46 -0.11 -0.89; O 144: 2.82 0.37 1.15; O 112: 0.38 1.86 -2.47; O 77: -1.29 2.82 -0.38; O 149: -1.91 1.76 1.92; O 110: 2.28 -2.05 1.92; Ga 27: -1.83 -1.94 2.51; O 109: 1.86 -0.55 -3.17; O 82: -1.48 -3.30 1.35; O 163: 3.27 1.15 -1.73; Ga 51: -0.80 3.21 -2.14; In 4: -1.27 0.65 3.74; Zn 67: 1.09 1.92 -4.22", "about_this_form": ["The perfect film here is a lower form of the cell, to which the search for this defect led."], "electrons": "one more than O²⁻, OH⁻, H⁻ and H₂ need", "spin's_spread": {"r²SCAN": 0.025, "LAK": 0.025, "HSE06": 0.021}, "atom_with_the_most_spin_in_its_sphere": {"r²SCAN": "In 16", "LAK": "In 16", "HSE06": "In 16"}, "nuclei,_which_are_any_H_and_the_atoms_with_the_most_spin_or_contact_density": [{"nucleus": "¹¹⁵In of atom 16", "neighbours": "O at 2.04, 2.16 and 2.16 Å; nearest metal Ga at 2.88 Å", "from_the_defect_Å": 1.89, "in_the_perfect_film": "O at 2.03, 2.05, 2.10, 2.16 and 2.51 Å; nearest metal Ga at 2.85 Å", "moved_from_there_Å": 0.24, "spin_in_s,_p_and_d": {"r²SCAN": "0.182 0.112 -0.007", "LAK": "0.190 0.114 -0.012", "HSE06": "0.210 0.111 -0.003"}, "isotropic_coupling_MHz": {"r²SCAN": 5652, "LAK": 5823, "HSE06": 5929}, "principal_values_MHz": {"r²SCAN": [5546, 5547, 5864], "LAK": [5713, 5715, 6042], "HSE06": [5815, 5817, 6155]}}, {"nucleus": "¹⁷O of atom 144", "neighbours_(and_how_many_O_each_metal_has)": "Ga at 1.88 Å (4 O), Zn at 1.91 Å (3 O), Zn at 1.99 Å (5 O)", "from_the_defect_Å": 3.06, "in_the_perfect_film": "Ga at 1.89 Å (4 O), Zn at 2.01 Å (5 O), Zn at 2.05 Å (4 O), In at 2.51 Å (5 O)", "moved_from_there_Å": 0.29, "spin_in_s,_p_and_d": {"r²SCAN": "0.008 0.107 0.000", "LAK": "0.008 0.107 0.000", "HSE06": "0.008 0.100 0.000"}, "isotropic_coupling_MHz": {"r²SCAN": -66, "LAK": -71, "HSE06": -64}, "principal_values_MHz": {"r²SCAN": [-45, -45, -107], "LAK": [-52, -52, -109], "HSE06": [-44, -44, -103]}}, {"nucleus": "¹⁷O of atom 112", "neighbours_(and_how_many_O_each_metal_has)": "Ga at 1.82 Å (4 O), Zn at 1.89 Å (4 O), In at 2.04 Å (3 O)", "from_the_defect_Å": 3.11, "in_the_perfect_film": "Ga at 1.82 Å (4 O), Zn at 1.88 Å (4 O), In at 2.05 Å (5 O)", "moved_from_there_Å": 0.16, "spin_in_s,_p_and_d": {"r²SCAN": "0.005 0.055 0.000", "LAK": "0.005 0.057 0.000", "HSE06": "0.005 0.054 0.000"}, "isotropic_coupling_MHz": {"r²SCAN": -41.6, "LAK": -43.6, "HSE06": -42.4}, "principal_values_MHz": {"r²SCAN": [-30.3, -30.7, -63.8], "LAK": [-32.8, -33.1, -65.0], "HSE06": [-31.1, -31.6, -64.5]}}, {"nucleus": "⁶⁷Zn of atom 65", "neighbours": "O at 1.84, 1.91 and 1.99 Å; nearest metal Ga at 2.73 Å", "from_the_defect_Å": 2.0, "in_the_perfect_film": "O at 1.89, 1.95, 1.98 and 2.05 Å; nearest metal Ga at 2.77 Å", "moved_from_there_Å": 0.21, "spin_in_s,_p_and_d": {"r²SCAN": "-0.004 0.008 0.029", "LAK": "-0.007 0.006 0.030", "HSE06": "-0.003 0.009 0.023"}, "isotropic_coupling_MHz": {"r²SCAN": -20.9, "LAK": -29.7, "HSE06": -14.4}, "principal_values_MHz": {"r²SCAN": [-15.1, -18.9, -28.9], "LAK": [-23.6, -27.8, -37.9], "HSE06": [-8.4, -13.5, -21.3]}}, {"nucleus": "⁶⁷Zn of atom 67", "neighbours": "O at 1.89, 1.90, 1.93 and 2.10 Å; nearest metal Ga at 3.06 Å", "from_the_defect_Å": 4.76, "in_the_perfect_film": "O at 1.88, 1.89, 1.93 and 2.09 Å; nearest metal Ga at 3.05 Å", "moved_from_there_Å": 0.04, "spin_in_s,_p_and_d": {"r²SCAN": "0.001 0.002 0.003", "LAK": "0.001 0.002 0.003", "HSE06": "0.001 0.001 0.002"}, "isotropic_coupling_MHz": {"r²SCAN": 6.2, "LAK": 5.7, "HSE06": 5.5}, "principal_values_MHz": {"r²SCAN": [5.2, 5.9, 7.5], "LAK": [4.8, 5.4, 7.0], "HSE06": [4.8, 5.2, 6.5]}}, {"nucleus": "¹¹⁵In of atom 4", "neighbours": "O at 2.08, 2.12, 2.12, 2.18 and 2.23 Å; nearest metal Ga at 2.92 Å", "from_the_defect_Å": 4.0, "in_the_perfect_film": "O at 2.05, 2.08, 2.12, 2.21 and 2.25 Å; nearest metal Ga at 2.91 Å", "moved_from_there_Å": 0.07, "spin_in_s,_p_and_d": {"r²SCAN": "0.001 0.000 0.000", "LAK": "0.001 0.000 0.000", "HSE06": "0.001 0.000 0.000"}, "isotropic_coupling_MHz": {"r²SCAN": 21.9, "LAK": 18.1, "HSE06": 16.9}, "principal_values_MHz": {"r²SCAN": [21.2, 21.4, 23.3], "LAK": [17.3, 17.5, 19.6], "HSE06": [16.2, 16.4, 18.0]}}], "ESR_pattern's_standard_deviation_mT": {"whole": {"r²SCAN": 580.2, "LAK": 597.7, "HSE06": 608.6}, "without_the_nucleus_that_adds_most": {"r²SCAN": 2.7, "LAK": 2.2, "HSE06": 2.1}}, "run_times": ["r²SCAN single point with spin, and hyperfine couplings, in VASP (170 atoms): 1,898 s on 16 vCPUs (Intel Xeon).", "LAK single point with spin, and hyperfine couplings, in VASP (170 atoms): 1,502 s on 16 vCPUs (Intel Xeon).", "HSE06 single point with spin, and hyperfine couplings, in VASP (170 atoms): 3,676 s on 32 vCPUs (Intel Xeon)."]}